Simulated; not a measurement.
{"formula": "Rb2CuTaSe4", "space_group": "Fddd", "property": "point defect", "of": {"defect": "Ta vacancy"}, "method": {"name": "HSE06 supercell at one k-point, with the atoms held where r²SCAN+rVV10 left them after a search in PBEsol, and corrected for its size", "program": "VASP 6.6.1, with our DFT code for the band gap and the permittivities, and pydefect 0.10.1 for the correction"}, "notes": ["Charges from +3 to −5 were calculated, in a supercell of 48 atoms whose images lie 11.0 Å apart. There, at one mean-value k-point, away from Γ, VASP relaxed 56 defect structures with PBEsol, and then, with r²SCAN+rVV10, the best at each charge that the defect held. A relaxation stops, often at its first step in the second functional, once it is predicted to gain under 4 meV more in the first or 8 meV in the second, and that gain is counted. One that runs out of steps may have up to 50 meV left. The size correction (after Kumagai and Oba) uses a static permittivity of 6.3 to 7.5 by axis.", "At a charge of −3 or above, the vacancy's holes can bond the anions around it in many ways. So further starting structures brought those anions together, or moved one towards the empty site. The most promising new structures, if any, were also relaxed in r²SCAN+rVV10, and count where it finds them clearly lower. A still lower one isn't ruled out.", "Only the nearest neighbours are listed, so longer bonds may be left out.", "The remaining notes are on the crystal's structure and ground state.", "r²SCAN+rVV10 puts Cu's and Ag's filled d levels too high, so such a compound's gap is typically 0.6 to 1.1 eV too narrow, and can close."], "caution": "Some of these results are doubtful; see the notes after them.", "values": {"host_band_gap_eV": 2.91, "stable_charges": [1, 0, -1], "further_charges_may_be_stable": true, "transition_levels": [{"charges": "+1/0", "above_valence_band_eV": 1.26, "below_conduction_band_eV": 1.65}, {"charges": "0/-1", "above_valence_band_eV": 1.53, "below_conduction_band_eV": 1.38}]}, "structure": {"origin_choice": 2, "cell": {"a": 5.737, "b": 13.816, "c": 24.436}, "sites": [["Rb", "16g", 0.125, 0.125, 0.4457], ["Cu", "8a", 0.125, 0.125, 0.125], ["Ta", "8b", 0.125, 0.125, 0.625], ["Se", "32h", 0.1198, 0.2747, 0.9314]], "relaxed_in": "r²SCAN+rVV10", "starting_structure": "a measured one from the Crystallography Open Database"}, "ground_state": {"method": "r²SCAN+rVV10", "program": "our DFT code", "energy_above_hull_meV_per_atom": 0, "magnetic_order": "none"}, "notes_on_the_results": {"notes": ["VASP then ran HSE06 on seven of the defect's structures and on the perfect cell, with the atoms held. Those are the states that were stable in r²SCAN or might become so, and the hybrid hasn't tested any other charge. The valence-band top is the perfect cell's highest level, moved by r²SCAN's step from its k-point to the true top, and the gap of 2.9 eV is HSE06's by our DFT code. These values leave out spin–orbit coupling, which narrows the ground state's gap by 0.04 eV.", "As the Fermi level rises through the gap, the defect's charge goes from +1 to 0, then −1. (+1/0) lies 1.26 eV above the valence-band top and 1.65 eV below the conduction-band bottom. (0/−1) lies 1.53 eV above the valence-band top and 1.38 eV below the conduction-band bottom.", "Counting from the valence-band top, the study from r²SCAN+rVV10's energies, in the same gap, has (+1/0) at 1.04 eV; (0/−1) at 1.61 eV; (−1/−2) at 2.68 eV; (−2/−3) at 2.82 eV.", "At a charge of −1, its 4 nearest Se (at first 2.41 Å away) move about 0.35 Å inwards, and its 2 nearest Cu (at first 2.87 Å away) move about 0.3 Å inwards, and 4 atoms have between them formed 2 Se–Se bonds of 2.45 Å. At a charge of 0, with one unpaired electron and 70% of the atoms' spin on two Se and one Cu, its 4 nearest Se (at first 2.41 Å away) move about 0.4 Å inwards, and its 2 nearest Cu (at first 2.87 Å away) move about 0.3 Å inwards, and 4 atoms have between them formed 2 Se–Se bonds of 2.39 Å. At a charge of +1, one Se atom nearby moves 2.2 Å, and then has 2 Se at 2.31 to 2.42 Å, while one other Se atom moves 1.3 Å towards the site, and 4 atoms have between them formed 3 Se–Se bonds of 2.31 to 2.42 Å.", "The study in r²SCAN has these doubts, which the hybrid hasn't tested. With the Fermi level at the conduction-band bottom, Cu on Ta's site and a distant vacancy of Cu together cost 1.9 eV less, so there this vacancy may turn into such a pair.", "HSE06 often makes so wide a gap too narrow, by a few tenths of an eV or, in the widest, by over 2 eV, so levels may lie further from one edge or both than is given, and one just inside the true gap may be missed."], "on_the_method": {"known_error": "This sort of defect wasn't checked systematically, but donors' levels deeper than 0.1 eV were 0.3 eV from measured ones on average, and anion vacancies' 0.5 eV."}}, "run_times": {"this_property": ["Our DFT code, r²SCAN single point, 2 runs (16 atoms): 17 s (20 k-points) and 29 s (80 k-points) on 4 vCPUs (AMD EPYC).", "Our DFT code, r²SCAN single point with band energies, 2 runs (16 atoms, 20 k-points): 12 s (bands at 27 k-points) and 17 s (bands at 64 k-points) on 16 vCPUs (AMD EPYC).", "Our DFT code, HSE06 single point with band energies (16 atoms, 24 k-points, bands at 4 k-points): 3.4 min on 16 vCPUs (Intel Xeon).", "Our DFT code, r²SCAN single point with band energies (16 atoms, 75 k-points, bands at 4 k-points): 32 s on 4 vCPUs (Intel Xeon).", "Our DFT code, r²SCAN DFPT Γ-point phonons, permittivity and Born charges with their ground state (16 atoms, 40 k-points, further k-points of its own for the field's response): 76 s on 16 vCPUs (Intel Xeon).", "pydefect, finite-size charge corrections, 79 runs: 2 to 5 s each on 4 vCPUs, summing to 3.4 min.", "Its runs, timed or not, include those on the perfect crystal, and the semilocal search for the defect's structures."]}}